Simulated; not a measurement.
{"material": "amorphous Co₅₀Fe₂₁Zr₁₇Nb₁₂", "nominal_atomic_percent": {"Co": 50.0, "Fe": 21.0, "Nb": 12.0, "Zr": 17.0}, "how_its_cells_were_made": "The learned potential PET-OMat-S 1.0 cooled 4 melts of about 100 atoms (starting temperature 1800 to 2000 K) at 14 to 16 K/ps, with its pressure corrected to DFT's, to 45% of their starting temperature, and then to 300 K in a few ps. VASP, in r²SCAN at one k-point, with collinear spin from a ferromagnetic start, then relaxed each glass's atoms and volume at 0 K. So fast a quench leaves more disorder than a real glass has, and the composition may really crystallise or unmix.", "cell": "Number 1 of 4. One cell's values scatter about the glass's.", "atoms_in_the_cell": {"Co": 50, "Fe": 21, "Nb": 12, "Zr": 17}, "structure": {"method": "A learned potential's quench, relaxed in r²SCAN by VASP.", "cubic_cell_side_angstrom": 11.147, "positions_angstrom": {"Co": [[4.69, 6.63, 1.5], [0.99, 7.06, 7.4], [6.29, 4.94, 1.66], [2.06, 10.14, 5.24], [8.12, 7.01, 6.56], [2.66, 6.01, 2.49], [10.05, 1.37, 5.5], [6.77, 2.95, 3.18], [1.88, 4.12, 9.71], [0.48, 4.91, 7.77], [10.85, 4.12, 3.53], [4.16, 3.6, 8.91], [9.65, 0.88, 0.91], [6.06, 9.8, 10.64], [3.23, 8.21, 6.13], [0.17, 9.21, 3.42], [6.47, 10.59, 8.05], [8.82, 5.42, 0.16], [8.9, 3.37, 4.99], [9.44, 0.05, 7.92], [10.5, 4.2, 9.73], [6.01, 0.12, 5.8], [2.32, 11.09, 10.68], [4.47, 9.72, 4.56], [3.23, 10.9, 2.81], [0.5, 3.3, 5.54], [2.52, 1.6, 1.49], [4.77, 8.68, 8.52], [4.39, 7.26, 3.98], [7.1, 9.93, 3.95], [9.07, 4.01, 7.36], [3.78, 2.02, 10.54], [3.8, 0.78, 5.07], [9.27, 7.81, 10.12], [0.28, 6.62, 3.47], [0.22, 2.17, 2.13], [2.01, 1.27, 6.45], [10.68, 10.21, 5.55], [0.55, 11.01, 7.34], [1.23, 7.68, 1.3], [4.28, 10.9, 9.35], [6.51, 3.9, 8.01], [8.14, 3.57, 9.67], [9.36, 1.75, 10.0], [7.98, 9.38, 1.7], [2.74, 6.14, 11.07], [0.13, 0.08, 9.6], [4.76, 6.43, 6.02], [0.3, 9.12, 10.51], [7.68, 1.18, 4.44]], "Fe": [[0.73, 8.15, 5.47], [4.06, 10.45, 6.95], [2.4, 1.26, 8.74], [8.34, 10.46, 5.97], [3.07, 3.04, 5.24], [5.51, 0.54, 3.39], [4.59, 4.25, 6.65], [9.14, 2.36, 2.87], [5.36, 2.49, 1.26], [5.94, 6.25, 8.02], [5.65, 2.51, 5.23], [4.57, 1.77, 7.42], [1.97, 3.7, 3.14], [3.95, 2.25, 3.17], [7.1, 8.42, 8.84], [7.65, 3.08, 0.82], [2.31, 3.51, 7.41], [6.59, 7.03, 3.44], [4.52, 0.16, 0.76], [9.87, 3.45, 0.74], [4.94, 7.06, 10.15]], "Nb": [[1.23, 1.15, 4.05], [7.19, 0.56, 1.6], [0.86, 2.21, 10.87], [9.53, 10.92, 3.34], [7.06, 4.98, 5.7], [5.41, 9.16, 2.25], [5.88, 4.66, 10.44], [3.43, 4.1, 0.87], [2.49, 8.44, 3.31], [8.43, 5.93, 8.78], [0.59, 5.06, 1.3], [4.74, 4.7, 3.64]], "Zr": [[6.16, 8.56, 6.1], [10.19, 5.69, 5.77], [6.32, 1.47, 9.89], [9.96, 8.58, 7.71], [0.73, 10.57, 1.41], [0.39, 6.66, 9.93], [8.72, 10.24, 10.32], [3.27, 8.77, 0.19], [8.59, 5.11, 2.82], [10.95, 2.33, 7.92], [9.02, 8.17, 4.43], [3.21, 6.2, 8.37], [7.06, 7.32, 0.39], [7.75, 1.83, 7.1], [2.19, 5.69, 5.22], [2.02, 9.33, 8.45], [9.99, 7.79, 1.45]]}}, "density": {"method": "The volume that VASP's r²SCAN gave after the learned potential's quench.", "known_error": "Against 31 measured amorphous metals it was 3% high on average, and its root-mean-square error in a change was 9%.", "g_per_cm3": 8.14}}